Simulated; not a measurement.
{"formula": "Sc8P3OS3", "space_group": "R-3m", "property": "relaxed structure and formation energy", "method": {"name": "r²SCAN", "program": "dft", "known_error": "On compounds other than oxides and halides in our tests, it missed measured formation enthalpies by 0.06 eV per atom and volumes by 1.6% on average. Its competing phases and elements may have used any of our builds. Put on one zero, their energies agreed within 0.13 meV per atom in nine of ten, but about one magnetic run in fifty ended in another state."}, "notes": ["A learned potential took the relaxation's first steps, and DFT finished it. No distortion of lower symmetry was looked for, except any that an order of spins or orbitals brings, so the crystal may be unstable against one.", "The hull is built from a list of measured and predicted phases of these elements, in the same method. Most of those were relaxed by a learned potential and then loosely by DFT, which in a few left the potential's cell as it was.", "In our tests the cohesive energies of 22 transition metals missed by 0.4 eV per atom on average, and a compound carries its elements' errors in proportion.", "The states at the Fermi level are averaged over about 0.1 eV.", "A label such as Sc1 counts that element's sites, in the structure's order.", "Our list of phases has no other structure of this formula, so none was compared."], "values": {"formation_energy_eV_per_atom": -1.902, "energy_above_hull_meV_per_atom": 100, "cohesive_energy_eV_per_atom": 5.51, "band_gap_eV": 0.0, "states_at_fermi_level_per_eV_per_atom": 0.41, "unenhanced_sommerfeld_coefficient_mJ_per_K2_per_mol_of_atoms": 0.96, "density_g_per_cm3": 3.42, "volume_Å3_per_atom": 18.27, "magnetic_order": "none", "dimensions_of_bonding": 3, "is_polar": false, "nearest_neighbours_Å": {"Sc–O": 2.37, "Sc–P": 2.55, "Sc–S": 2.6}, "neighbours": {"Sc1": "3 P at 2.55 Å and 3 S at 2.61 Å [ScP₃S₃ octahedron]", "Sc2": "1 O at 2.37 Å, 2 P at 2.57 Å, 2 S at 2.60 Å and 4 Sc (2 at 3.34 and 2 at 3.38 Å) [ScOP₂S₂ square pyramid]", "P": "6 Sc (2 at 2.55 and 4 at 2.57 Å)", "O": "6 Sc at 2.37 Å", "S": "6 Sc (4 at 2.60 and 2 at 2.61 Å)"}, "lowest_mixture_of_other_formulas": [{"formula": "Sc2PS", "space_group": "R-3m", "share_of_atoms": 0.8, "formation_energy_eV_per_atom": -1.966, "structure_is_by_analogy": true}, {"formula": "Sc2O3", "space_group": "Ia-3", "share_of_atoms": 0.111, "formation_energy_eV_per_atom": -3.857, "structure_is_from": "the Materials Project"}, {"formula": "Sc", "share_of_atoms": 0.089}], "energy_above_that_mixture_meV_per_atom": 100}, "structure": {"cell": {"a": 7.281, "c": 17.906}, "sites": [["Sc", "6c", 0, 0, 0.2471], ["Sc", "18h", 0.1547, 0.8453, 0.5755], ["P", "9d", 0.5, 0, 0.5], ["O", "3b", 0, 0, 0.5], ["S", "9e", 0.5, 0, 0]], "relaxed_in": "r²SCAN", "before_relaxation": {"source": "a calculated one from the Alexandria database", "space_group": "R-3m", "cell": {"a": 7.296, "c": 17.961}, "sites": [["Sc", "6c", 0, 0, 0.2472], ["Sc", "18h", 0.1542, 0.8458, 0.5754], ["P", "9d", 0.5, 0, 0.5], ["O", "3b", 0, 0, 0.5], ["S", "9e", 0.5, 0, 0]]}}, "notes_on_the_results": {"notes": ["Through its 3 P and 3 S, Sc1 shares edges with 12 Sc, and corners with 6 Sc (Sc–P/S–Sc 180°). Through its 2 P, 1 O and 2 S, Sc2 shares edges with 8 Sc, and corners with 9 Sc (Sc–P/S/O–Sc 99 to 180°).", "The formation energy is relative to hcp Sc (ferromagnetic in r²SCAN, unlike the real metal; the moments lower that metal by about 40 meV per Sc atom), black P (measured enthalpies usually start from red P or else from white P, which lies higher), O₂ molecules and orthorhombic S₈.", "No lower state came from starting with parallel or opposed spins."]}, "run_times": {"relaxation_and_ground_state": ["The learned potential PET-MAD, first guess at the structure, which DFT may not use (15 atoms): 12 s on 4 vCPUs (AMD EPYC).", "r²SCAN single point, 7 runs (15 atoms): from 14 s (128 k-points, light settings) to 62 s (5×5×5 k-mesh, spin-polarised, light settings) on 4 vCPUs (Intel Xeon), summing to 3.7 min.", "r²SCAN single point, 5 runs: from 8 s (15 atoms, 7×7×7 k-mesh) to 19 s (30 atoms, 64 k-points, spin-polarised, light settings) on 16 vCPUs, summing to 58 s.", "r²SCAN relaxation (15 atoms, 5×5×5 k-mesh, 5 steps): 6 s on 16 vCPUs (AMD EPYC).", "r²SCAN single point with band energies (15 atoms, 6×6×6 k-mesh, bands at 101 k-points): 10 s on 16 vCPUs (AMD EPYC).", "Together these used 35 vCPU-minutes."]}}